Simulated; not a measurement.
{"formula": "HoAuIn", "space_group": "P-62m", "property": "plasma frequency and Fermi velocity", "method": {"name": "r²SCAN", "program": "Our DFT code and BoltzTraP2 26.3.1", "known_error": "In our tests on 28 metals, its plasma frequencies missed the measured ones by 13% in the median and were mostly too high, most of all in the magnets Fe and FeSn, at 1.7 and 2.6 times the measured."}, "notes": ["BoltzTraP2 interpolated the bands from 247 irreducible k-points. The sums over the Fermi surface are at 300 K, without spin–orbit coupling. The plasma frequency is Drude's, unscreened. All electrons are taken to have one mean free path λ, which isn't calculated. Correlations that make electrons heavier are left out.", "The remaining notes are on the crystal's structure and ground state.", "Ho is calculated as trivalent, with its 4f electrons held in the core, so their moment and levels are left out. Its PAW file is pslibrary's, regenerated with an added f projector that was set by agreement with VASP.", "The ground state's values with spin–orbit coupling are our DFT code's without it, plus the changes that VASP finds in r²SCAN, since our DFT code can't add it with our PAW files that hold 4f electrons in the core."], "caution": "The crystal's structure or ground state is in some doubt; see the notes after the results.", "values": {"plasma_frequency_eV": 3.4, "rms_fermi_velocity_1e5_m_per_s": 5.64, "resistivity_times_mean_free_path_1e-16_ohm_m2": 25.2, "lowest_plasma_frequency_eV": 1.73, "highest_plasma_frequency_eV": 5.37, "resistivity_times_mean_free_path_along_best_axis_1e-16_ohm_m2": 10.9, "resistivity_times_mean_free_path_along_worst_axis_1e-16_ohm_m2": 74.3}, "structure": {"cell": {"a": 7.719, "c": 3.901}, "sites": [["Ho", "3f", 0.403, 0, 0], ["Au", "1a", 0, 0, 0], ["Au", "2d", "1/3", "2/3", 0.5], ["In", "3g", 0.7371, 0, 0.5]], "relaxed_in": "r²SCAN", "starting_structure": "a measured one from the Crystallography Open Database"}, "ground_state": {"method": "r²SCAN", "program": "our DFT code", "energy_above_hull_meV_per_atom": 0, "magnetic_order_without_4f_moments": "none"}, "notes_on_the_results": {"notes": ["The plasma frequency is 1.73 eV in the ab plane and 5.37 along c, with a root mean square of 3.40. On their own k-mesh, these sums have 0.31 states per eV and atom at the Fermi level.", "The resistivity times λ is 74.3 × 10⁻¹⁶ Ω m² in the ab plane and 10.9 along c, with a harmonic mean of 25.2.", "The remaining notes are on the crystal's structure and ground state.", "Learned potentials relaxed some other structures of this formula and put them higher, and DFT didn't calculate them, so one may still be lower."]}, "run_times": {"this_property": ["Our DFT code, r²SCAN single point with band energies (9 atoms, 250 k-points, bands at 49 k-points): 23 s on 4 vCPUs (AMD EPYC).", "Our DFT code, r²SCAN single point with band energies, 4 runs (9 atoms, 250 k-points): from 14 s (bands at 108 k-points) to 25 s (bands at 320 k-points) on 16 vCPUs (AMD EPYC), summing to 75 s.", "BoltzTraP2, band interpolation and Boltzmann transport, 3 runs (9 atoms, 5 bands): from 6 s (247 irreducible k-points) to 7 s (108 irreducible k-points) on 4 vCPUs (AMD EPYC), summing to 20 s.", "Together these used 23 vCPU-minutes."]}}